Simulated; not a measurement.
{"formula": "MnO2", "space_group": "R-3m", "property": "relaxed structure and formation energy", "method": {"name": "r²SCAN+U+rVV10 (U = 1.7 eV on Mn)", "program": "dft", "known_error": "On oxides and halides with a U in our tests, it missed measured formation enthalpies by 0.03 eV per atom and volumes by 2% on average. Its competing phases and elements may have used any of our builds. Put on one zero, their energies agreed within 0.13 meV per atom in nine of ten, but about one magnetic run in fifty ended in another state."}, "notes": ["A learned potential took the relaxation's first steps, and DFT finished it. No distortion of lower symmetry was looked for, except any that an order of spins or orbitals brings, so the crystal may be unstable against one.", "The hull is built from a list of measured and predicted phases of these elements, in the same method. Most of those were relaxed by a learned potential and then loosely by DFT, which in a few left the potential's cell as it was.", "The energies of the metals with a U, and of O₂, F₂ and Cl₂, each have a shift that is fitted to measured formation enthalpies.", "The formation energy is relative to Mn's fitted energy and O₂'s fitted energy.", "In our tests on oxides, the gap in r²SCAN with a U missed measured ones by 0.5 eV on average, and was about as often too wide as too narrow.", "r²SCAN+U+rVV10 can choose the wrong magnetic order, or give one to a crystal that really has none."], "caution": "Some of these results are doubtful; see the notes after them.", "values": {"formation_energy_eV_per_atom": -1.777, "energy_above_hull_meV_per_atom": 71, "band_gap_eV": 2.13, "gap_is_direct": false, "least_direct_gap_eV": 2.34, "density_g_per_cm3": 4.6, "volume_Å3_per_atom": 10.45, "magnetic_order": "ferromagnetic", "kind_of_order_is_decided_in_this_method": false, "net_moment_μB_per_formula_unit": 3.0, "dimensions_of_bonding": 2, "is_polar": false, "nearest_neighbours_Å": {"Mn–O": 1.9}, "neighbours": {"Mn": "6 O at 1.90 Å [MnO₆ octahedron, angles 82 to 98°]", "O": "3 Mn at 1.90 Å"}, "shortest_distances_of_other_pairs_Å": {"Mn–Mn": 2.86}, "lowest_mixture_of_other_formulas": [{"formula": "Mn7O13", "space_group": "P-1", "share_of_atoms": 0.952, "formation_energy_eV_per_atom": -1.862, "structure_is_by_analogy": true}, {"formula": "O2", "share_of_atoms": 0.048}], "energy_above_that_mixture_meV_per_atom": -4}, "measured": ["Measured on MnO2 (P42/mnm): band gap 0.26 eV (powder).", "Measured on MnO2 (pyrolusite, P42/mnm): band gap 0.25 eV.", "Measured on MnO2 (β, P42/mnm): band gap 0.26 eV.", "Measured on MnO2 (phase not stated): density 5 g/cm³ (298 K).", "Measured on MnO2 (phase not stated): density 5.02 g/cm³.", "Measured on MnO2 (pyrolusite, P42/mnm): formation enthalpy -520 kJ/mol (298 K).", "Measured on MnO2 (phase not stated): formation enthalpy -520 kJ/mol, or -1.796 eV/atom (298 K).", "Measured on MnO2 (phase not stated): formation enthalpy -519.7 kJ/mol (298 K).", "Measured on MnO2 (P42/mnm): volume 9.21 Å³/atom (diffraction).", "Measured on MnO2 (P42/mnm): volume 9.26 Å³/atom (diffraction).", "Measured on MnO2 (P42/mnm): volume 9.30 Å³/atom (diffraction)."], "structure": {"cell": {"a": 2.865, "c": 13.233}, "sites": [["Mn", "3a", 0, 0, 0], ["O", "6c", 0, 0, 0.2619]], "relaxed_in": "r²SCAN+U+rVV10 (U = 1.7 eV on Mn)", "before_relaxation": {"source": "a calculated one from the Alexandria database", "space_group": "R-3m", "cell": {"a": 2.931, "c": 14.883}, "sites": [["Mn", "3a", 0, 0, 0], ["O", "6c", 0, 0, 0.269]]}}, "notes_on_the_results": {"notes": ["Another state ties with parallel spins, which are shown by convention.", "Through its 6 O, Mn shares edges with 6 Mn.", "The strongest bonds, judged by their lengths, form layers, and the shortest contact between those is O–O at 3.02 Å.", "The crystal lies 71 meV per atom above another structure of this formula, a measured one (COD 1514234) in space group P4_2/mnm. That structure has a formation energy of −1.849 eV per atom and 9.2 Å³ per atom, and is listed with 6 atoms in its primitive cell. On its own mesh of k-points, that structure's gap is 0.7 eV in r²SCAN+U+rVV10 (a full calculation may find another magnetic order, and a gap that differs by about 1 eV).", "The magnetic order is undecided, since the lowest states are too close to rank with confidence.", "The gap depends on the order: in r²SCAN+U+rVV10 and on the same k-points, another state, with opposed spins and no net moment, has a gap that is 0.24 eV wider.", "Occupations of the d shells' natural orbitals, out of 1 for each spin, with U = 1.7 eV on Mn: Mn, majority 0.99 × 3, 0.51 × 2 and minority 0.32 × 2, 0.11 × 2, 0.10.", "The band gap is indirect, from a point near k = (0.14, 0, 1) to a point near k = (0.3, 0, 0.94). Both edges of the gap belong to the majority spin. The least direct gap within one spin lies at a point near k = (0.26, 0, 0.83). Here k is in the reciprocal axes of the conventional cell."]}, "run_times": {"relaxation_and_ground_state": ["The learned potential PET-OMat, first guess at the structure, which DFT may not use (3 atoms): 10 s on 4 vCPUs (AMD EPYC).", "r²SCAN+U+rVV10 single point, 18 runs: from 3 s (3 atoms, 196 k-points, light settings) to 9 s (3 atoms, 500 k-points, spin-polarised, light settings) on 4 vCPUs (Intel Xeon), summing to 1.9 min.", "r²SCAN+U+rVV10 relaxation, 6 runs (spin-polarised): from 7 s (3 atoms, 1,323 k-points, 2 steps) to 15 s (3 atoms, 1,350 k-points, 2 steps) on 4 vCPUs (Intel Xeon), summing to 64 s.", "r²SCAN+U+rVV10 relaxation (6 atoms, 675 k-points, spin-polarised, 7 steps): 9 s on 16 vCPUs (Intel Xeon).", "r²SCAN+U+rVV10 single point with band energies, 2 runs (3 atoms, 1,350 k-points, spin-polarised): 14 s (bands at 23 k-points) and 18 s (bands at 171 k-points) on 4 vCPUs (Intel Xeon).", "Together these used 17 vCPU-minutes."]}}